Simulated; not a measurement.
{"material": "amorphous Al₀.₇Ta₀.₃O₁.₈ on SiGe₃", "family": "amorphous insulators on silicon, germanium and other cubic channels", "design": {"channel": "SiGe3", "host": "Al", "guest": "Ta", "share": 0.3, "nitrogen": 0}, "what": "one periodic stack of amorphous Al₀.₇Ta₀.₃O₁.₈ and SiGe₃(001), with two interfaces", "formula": "Al35Ta15Ge64O106Si24", "method": "A stack is periodic, with two abrupt interfaces on SiGe₃(001), and has no native oxide, interlayer, hydrogen or fixed charge. The insulator has just enough extra anions to take the electrons of the faces' cut bonds. The channel is an unstrained, ordered cell of eight atoms, and not a random alloy. The insulator was melted and quenched between the faces by the learned potential PET-MAD, with every mass set to 25 u, under restraints that keep the channel whole, its back bonds free of anions, the anions apart and the film unpolarised. Then r²SCAN relaxed it for up to about eight steps at one k-point, with the channel's inner planes held, and lined up the two sides by the potentials at their atoms. The insulator's edges are medians over 6 cells of the glass alone, which PET-MAD quenched and r²SCAN relaxed. They are from PBE0 with 1/ε∞ of exact exchange, in one snapshot of PET-MAD's zero-point and 300 K vibrations. The channel's edges are HSE06's at r²SCAN's lattice, with the valence edge raised as spin–orbit coupling raises r²SCAN's. The code is our DFT code, but for the channel's lattice and spin–orbit shift and the glass's ε∞, which are VASP's.", "check_against_measurements": {"summary": "This method failed its check, against internal photoemission from one group on 12 channels and photoemission from seven groups on silicon. Between channels, a change in the insulator's conduction edge over the channel's valence edge was 0.68 eV off (root mean square), where 0.5 was allowed and predicting no change gives 0.70. A change of insulator was 0.69 eV off for electrons, against 0.64, and 0.87 for holes, against 0.92. Without silica, both were about twice as far off as predicting no change. Against internal photoemission, the conduction edges of insulators other than silica lay 0.5 eV too low on silicon, on average, and 0.5 eV too high on germanium. Barriers for holes were 0.7 eV too high on average, and Al₂O₃'s and HfO₂'s on silicon 0.9 to 2.3 eV too high. Nine of the alloy channels weren't compared, SiGe among them. The channel's gap, which the barrier for electrons subtracts, is unchecked, as are the density, the permittivity and the bonds.", "properties": {}}, "caveats": ["The potential feels no long-range field, and it sets where the ions near the interface end up, and so the interface's dipole. Melting eight pairs again in r²SCAN moved their mean barriers by up to 0.7 eV, and the standard errors leave that out.", "A stack has a gap if r²SCAN gives it over 0.3 eV at its one k-point. The others are averaged in, and the mean is unsound if they are the majority.", "By our own rule, a cell is partly crystallised if its cations' strongest Bragg peak is over half a perfect crystal's. Glassy ones have 0.15 to 0.4 of it, and some lie between.", "The hybrid's gaps of these glasses can miss those of real films by about 2 eV either way. Silica's is 9.9 eV against a measured 8.9 (Afanas'ev and Stesmans, 2000)."], "this_stack": {"electron_barrier_ev": 2.544, "hole_barrier_ev": 3.282, "r2scan_gap_at_one_k_point_ev": 0.752}, "mean_of_all_stacks": {"electron_barrier_ev": 2.256, "hole_barrier_ev": 3.57, "percent_with_a_gap": 90.0}, "partly_crystallised": false, "strongest_bragg_peak_of_the_cations": 0.253, "mean_atom_of_the_channel_faces": {"bonds_to_insulator_anions": 2.0, "bonds_to_insulator_cations": 0.125, "bonds_along_the_face": 0.0, "share_with_under_four_bonds": 0.062}, "largest_force_left_ev_angstrom": 0.098, "quench_ps": 13.8, "structure_from_learned_potential": {"lattice_angstrom": [[11.229, 0.0, 0.0], [0.0, 11.229, 0.0], [0.0, 0.0, 32.173]], "sites_fractional": [["Ge", 0.0403, 0.0147, 0.4392], ["Ge", 0.2207, 0.2556, 0.4546], ["Ge", 0.0172, 0.5199, 0.4359], ["Ge", 0.2377, 0.7291, 0.4339], ["Ge", 0.5127, 0.0319, 0.4243], ["Ge", 0.7212, 0.2331, 0.4266], ["Ge", 0.512, 0.5241, 0.4261], ["Ge", 0.7203, 0.7301, 0.4382], ["Ge", 0.3476, 0.139, 0.3928], ["Ge", 0.3708, 0.6306, 0.3854], ["Ge", 0.878, 0.1121, 0.3957], ["Ge", 0.8664, 0.6247, 0.3941], ["Si", 0.1317, 0.3741, 0.3961], ["Si", 0.1359, 0.8779, 0.3915], ["Si", 0.6184, 0.3767, 0.386], ["Si", 0.6263, 0.8757, 0.392], ["Si", 0.2516, 0.998, 0.3479], ["Si", 0.2473, 0.4944, 0.3491], ["Si", 0.7524, 0.9964, 0.35], ["Si", 0.7504, 0.4983, 0.3486], ["Ge", 0.0017, 0.2494, 0.3527], ["Ge", 0.9997, 0.7534, 0.3514], ["Ge", 0.4926, 0.2465, 0.3481], ["Ge", 0.5022, 0.7577, 0.3475], ["Ge", 0.1264, 0.1236, 0.3054], ["Ge", 0.3736, 0.3764, 0.3054], ["Ge", 0.1264, 0.6236, 0.3054], ["Ge", 0.3736, 0.8764, 0.3054], ["Ge", 0.6264, 0.1236, 0.3054], ["Ge", 0.8736, 0.3764, 0.3054], ["Ge", 0.6264, 0.6236, 0.3054], ["Ge", 0.8736, 0.8764, 0.3054], ["Ge", 0.0014, 0.9986, 0.2608], ["Ge", 0.2486, 0.2514, 0.2608], ["Ge", 0.0014, 0.4986, 0.2608], ["Ge", 0.2486, 0.7514, 0.2608], ["Ge", 0.5014, 0.9986, 0.2608], ["Ge", 0.7486, 0.2514, 0.2608], ["Ge", 0.5014, 0.4986, 0.2608], ["Ge", 0.7486, 0.7514, 0.2608], ["Ge", 0.3736, 0.1236, 0.2172], ["Ge", 0.3736, 0.6236, 0.2172], ["Ge", 0.8736, 0.1236, 0.2172], ["Ge", 0.8736, 0.6236, 0.2172], ["Si", 0.1264, 0.3764, 0.2172], ["Si", 0.1264, 0.8764, 0.2172], ["Si", 0.6264, 0.3764, 0.2172], ["Si", 0.6264, 0.8764, 0.2172], ["Si", 0.2486, 0.9986, 0.1745], ["Si", 0.2486, 0.4986, 0.1745], ["Si", 0.7486, 0.9986, 0.1745], ["Si", 0.7486, 0.4986, 0.1745], ["Ge", 0.0014, 0.2514, 0.1745], ["Ge", 0.0014, 0.7514, 0.1745], ["Ge", 0.5014, 0.2514, 0.1745], ["Ge", 0.5014, 0.7514, 0.1745], ["Ge", 0.1264, 0.1236, 0.1309], ["Ge", 0.3736, 0.3764, 0.1309], ["Ge", 0.1264, 0.6236, 0.1309], ["Ge", 0.3736, 0.8764, 0.1309], ["Ge", 0.6264, 0.1236, 0.1309], ["Ge", 0.8736, 0.3764, 0.1309], ["Ge", 0.6264, 0.6236, 0.1309], ["Ge", 0.8736, 0.8764, 0.1309], ["Ge", 0.0104, 0.9949, 0.0862], ["Ge", 0.2501, 0.2487, 0.0841], ["Ge", 0.0078, 0.4987, 0.0829], ["Ge", 0.2494, 0.7524, 0.0841], ["Ge", 0.5021, 0.0008, 0.0847], ["Ge", 0.7512, 0.2467, 0.0864], ["Ge", 0.504, 0.5012, 0.0876], ["Ge", 0.7508, 0.7465, 0.0852], ["Ge", 0.3766, 0.1247, 0.0384], ["Ge", 0.3845, 0.6271, 0.0436], ["Ge", 0.8831, 0.1184, 0.0453], ["Ge", 0.8756, 0.6239, 0.0386], ["Si", 0.1402, 0.3772, 0.0378], ["Si", 0.1433, 0.8908, 0.0381], ["Si", 0.6317, 0.3827, 0.0458], ["Si", 0.6281, 0.8735, 0.0428], ["Si", 0.2916, 0.9839, 0.9894], ["Si", 0.2844, 0.4954, 0.9992], ["Si", 0.7654, 0.9864, 0.0053], ["Si", 0.7736, 0.4654, 0.0004], ["Ge", 0.9898, 0.2575, 0.0002], ["Ge", 0.9893, 0.7838, 0.0007], ["Ge", 0.4935, 0.2814, 0.0012], ["Ge", 0.4906, 0.7645, 0.9957], ["O", 0.7189, 0.5292, 0.6784], ["O", 0.0581, 0.7282, 0.7272], ["Al", 0.423, 0.7515, 0.7003], ["O", 0.2793, 0.6927, 0.7177], ["O", 0.9468, 0.2175, 0.8378], ["Al", 0.2123, 0.3457, 0.875], ["Al", 0.9093, 0.381, 0.5786], ["Al", 0.2756, 0.1432, 0.9042], ["O", 0.1485, 0.6946, 0.8102], ["O", 0.9096, 0.3874, 0.8948], ["O", 0.4617, 0.6729, 0.6464], ["Al", 0.7334, 0.6499, 0.8077], ["Al", 0.4664, 0.3654, 0.9216], ["Al", 0.0801, 0.402, 0.7308], ["Al", 0.1128, 0.477, 0.5255], ["O", 0.5917, 0.2235, 0.5503], ["O", 0.8904, 0.9159, 0.7409], ["Ta", 0.5883, 0.6945, 0.8916], ["O", 0.9232, 0.5781, 0.6311], ["O", 0.9811, 0.471, 0.49], ["Al", 0.9417, 0.3593, 0.8135], ["O", 0.313, 0.77, 0.4786], ["Ta", 0.1118, 0.6078, 0.9228], ["O", 0.2171, 0.6805, 0.8877], ["O", 0.1891, 0.2903, 0.7341], ["O", 0.3389, 0.2913, 0.9038], ["Ta", 0.5501, 0.7072, 0.6013], ["Al", 0.0171, 0.6237, 0.8279], ["O", 0.5215, 0.9046, 0.6111], ["O", 0.8667, 0.3578, 0.002], ["Al", 0.0783, 0.4947, 0.6346], ["O", 0.2565, 0.0535, 0.9479], ["O", 0.5262, 0.9802, 0.817], ["O", 0.9054, 0.1268, 0.6942], ["O", 0.0556, 0.0363, 0.5607], ["O", 0.1244, 0.6271, 0.4528], ["Ta", 0.781, 0.1975, 0.6478], ["Ta", 0.025, 0.8894, 0.5394], ["Al", 0.643, 0.4273, 0.8415], ["O", 0.4522, 0.0189, 0.6908], ["O", 0.4499, 0.1654, 0.7829], ["Ta", 0.676, 0.6787, 0.6974], ["O", 0.6788, 0.3114, 0.6206], ["Al", 0.899, 0.7516, 0.7445], ["O", 0.3567, 0.2111, 0.4797], ["O", 0.5471, 0.446, 0.886], ["Ta", 0.1618, 0.7609, 0.6751], ["O", 0.9631, 0.5527, 0.9537], ["Al", 0.5669, 0.9618, 0.6596], ["O", 0.6991, 0.06, 0.9694], ["Ta", 0.7712, 0.1827, 0.8357], ["O", 0.4535, 0.3622, 0.6144], ["Al", 0.9155, 0.1138, 0.5545], ["O", 0.9636, 0.3346, 0.7587], ["Al", 0.4977, 0.9028, 0.5573], ["O", 0.2547, 0.1196, 0.6491], ["O", 0.1174, 0.1371, 0.4629], ["O", 0.1381, 0.2081, 0.8854], ["O", 0.52, 0.6299, 0.7242], ["O", 0.2511, 0.5654, 0.5296], ["O", 0.3078, 0.8513, 0.6676], ["O", 0.6782, 0.7683, 0.8392], ["Al", 0.342, 0.4508, 0.5065], ["O", 0.8493, 0.9929, 0.5279], ["O", 0.7845, 0.3296, 0.4622], ["O", 0.7802, 0.4252, 0.5498], ["O", 0.7982, 0.1614, 0.7717], ["O", 0.3295, 0.2014, 0.5756], ["O", 0.0516, 0.7878, 0.629], ["O", 0.7292, 0.4856, 0.9532], ["Ta", 0.8479, 0.5325, 0.9116], ["Al", 0.8689, 0.2382, 0.7321], ["O", 0.6315, 0.8254, 0.5484], ["Ta", 0.435, 0.1883, 0.5321], ["O", 0.4549, 0.0216, 0.5275], ["O", 0.203, 0.3673, 0.4989], ["O", 0.4501, 0.6638, 0.8657], ["Al", 0.9763, 0.2377, 0.8971], ["O", 0.5814, 0.8223, 0.6865], ["Al", 0.5059, 0.1377, 0.8366], ["O", 0.8575, 0.8863, 0.9828], ["O", 0.452, 0.3784, 0.5336], ["O", 0.4024, 0.4089, 0.7602], ["O", 0.0466, 0.4625, 0.5743], ["O", 0.1644, 0.5103, 0.7551], ["O", 0.6689, 0.0803, 0.6571], ["Ta", 0.3449, 0.2461, 0.741], ["O", 0.1906, 0.3716, 0.634], ["O", 0.4231, 0.8449, 0.7484], ["O", 0.3831, 0.8759, 0.9793], ["O", 0.7847, 0.3592, 0.8211], ["O", 0.9743, 0.6371, 0.8806], ["O", 0.5753, 0.5556, 0.5776], ["O", 0.8245, 0.1724, 0.895], ["Al", 0.2873, 0.7226, 0.5301], ["O", 0.4149, 0.7631, 0.559], ["O", 0.8529, 0.1286, 0.6026], ["O", 0.73, 0.7096, 0.7537], ["O", 0.035, 0.4726, 0.8235], ["Al", 0.2742, 0.0044, 0.6855], ["O", 0.8898, 0.7958, 0.5649], ["O", 0.9004, 0.344, 0.6293], ["O", 0.3865, 0.0806, 0.8704], ["O", 0.7884, 0.9302, 0.8998], ["Ta", 0.8868, 0.7547, 0.63], ["O", 0.7919, 0.3197, 0.6954], ["Ta", 0.473, 0.9973, 0.7527], ["O", 0.0113, 0.4539, 0.6865], ["O", 0.212, 0.5935, 0.9722], ["O", 0.6126, 0.5316, 0.7984], ["Al", 0.7776, 0.0041, 0.7648], ["O", 0.0122, 0.7779, 0.9448], ["O", 0.6369, 0.9966, 0.7429], ["Al", 0.1794, 0.6662, 0.7578], ["Al", 0.8551, 0.3713, 0.5054], ["Al", 0.7712, 0.8558, 0.53], ["Al", 0.7286, 0.0693, 0.9175], ["O", 0.7058, 0.7215, 0.6269], ["Al", 0.4276, 0.9286, 0.8583], ["Al", 0.275, 0.4621, 0.79], ["O", 0.1565, 0.7942, 0.5465], ["O", 0.7327, 0.56, 0.8608], ["Ta", 0.5834, 0.3815, 0.5796], ["O", 0.1733, 0.6134, 0.6487], ["O", 0.9325, 0.2639, 0.5372], ["Al", 0.9587, 0.9772, 0.6924], ["O", 0.6133, 0.6198, 0.4532], ["O", 0.0017, 0.2059, 0.9504], ["O", 0.8978, 0.6745, 0.7959], ["O", 0.7891, 0.7898, 0.4812], ["O", 0.635, 0.0819, 0.8731], ["O", 0.2593, 0.3535, 0.8251], ["O", 0.1137, 0.944, 0.6899], ["Al", 0.6737, 0.9232, 0.8541], ["O", 0.3984, 0.4721, 0.4579], ["O", 0.5481, 0.8675, 0.889], ["O", 0.3008, 0.0742, 0.7367], ["O", 0.7736, 0.0022, 0.8196], ["O", 0.5446, 0.2582, 0.9507], ["O", 0.3173, 0.8529, 0.8365], ["O", 0.6126, 0.1324, 0.4494], ["O", 0.0333, 0.9109, 0.4815], ["O", 0.8752, 0.9109, 0.6517], ["O", 0.6068, 0.2622, 0.8343], ["Ta", 0.3142, 0.267, 0.6334], ["Al", 0.8566, 0.4544, 0.6676], ["Al", 0.4824, 0.5486, 0.7688], ["O", 0.3499, 0.6011, 0.797], ["Al", 0.2985, 0.7029, 0.8406], ["O", 0.3986, 0.2706, 0.688], ["O", 0.7664, 0.7006, 0.9213], ["O", 0.849, 0.7202, 0.6916], ["Al", 0.8592, 0.8206, 0.9293], ["O", 0.1497, 0.4567, 0.9051], ["O", 0.5342, 0.6957, 0.9486], ["O", 0.3915, 0.4149, 0.975]]}, "structure_after_r2scan": {"lattice_angstrom": [[11.229, 0.0, 0.0], [0.0, 11.229, 0.0], [0.0, 0.0, 32.173]], "sites_fractional": [["Ge", 0.0341, 0.0208, 0.4387], ["Ge", 0.2051, 0.2643, 0.4565], ["Ge", 0.0111, 0.5259, 0.4368], ["Ge", 0.2316, 0.7338, 0.435], ["Ge", 0.5104, 0.0421, 0.42], ["Ge", 0.7192, 0.2365, 0.4264], ["Ge", 0.507, 0.526, 0.428], ["Ge", 0.7146, 0.7325, 0.4393], ["Ge", 0.3399, 0.1453, 0.3923], ["Ge", 0.3677, 0.6331, 0.387], ["Ge", 0.8737, 0.1145, 0.3956], ["Ge", 0.8611, 0.6285, 0.3948], ["Si", 0.1254, 0.3794, 0.3973], ["Si", 0.1338, 0.8833, 0.3925], ["Si", 0.6149, 0.3796, 0.3873], ["Si", 0.6231, 0.8769, 0.3925], ["Si", 0.2527, 0.9985, 0.3476], ["Si", 0.2475, 0.4958, 0.3496], ["Si", 0.7511, 0.9963, 0.3495], ["Si", 0.7488, 0.4987, 0.3488], ["Ge", 0.0013, 0.25, 0.3526], ["Ge", 0.9993, 0.7543, 0.3517], ["Ge", 0.494, 0.2469, 0.3481], ["Ge", 0.5008, 0.7569, 0.3474], ["Ge", 0.1264, 0.1236, 0.3054], ["Ge", 0.3736, 0.3764, 0.3054], ["Ge", 0.1264, 0.6236, 0.3054], ["Ge", 0.3736, 0.8764, 0.3054], ["Ge", 0.6264, 0.1236, 0.3054], ["Ge", 0.8736, 0.3764, 0.3054], ["Ge", 0.6264, 0.6236, 0.3054], ["Ge", 0.8736, 0.8764, 0.3054], ["Ge", 0.0014, 0.9986, 0.2608], ["Ge", 0.2486, 0.2514, 0.2608], ["Ge", 0.0014, 0.4986, 0.2608], ["Ge", 0.2486, 0.7514, 0.2608], ["Ge", 0.5014, 0.9986, 0.2608], ["Ge", 0.7486, 0.2514, 0.2608], ["Ge", 0.5014, 0.4986, 0.2608], ["Ge", 0.7486, 0.7514, 0.2608], ["Ge", 0.3736, 0.1236, 0.2172], ["Ge", 0.3736, 0.6236, 0.2172], ["Ge", 0.8736, 0.1236, 0.2172], ["Ge", 0.8736, 0.6236, 0.2172], ["Si", 0.1264, 0.3764, 0.2172], ["Si", 0.1264, 0.8764, 0.2172], ["Si", 0.6264, 0.3764, 0.2172], ["Si", 0.6264, 0.8764, 0.2172], ["Si", 0.2486, 0.9986, 0.1745], ["Si", 0.2486, 0.4986, 0.1745], ["Si", 0.7486, 0.9986, 0.1745], ["Si", 0.7486, 0.4986, 0.1745], ["Ge", 0.0014, 0.2514, 0.1745], ["Ge", 0.0014, 0.7514, 0.1745], ["Ge", 0.5014, 0.2514, 0.1745], ["Ge", 0.5014, 0.7514, 0.1745], ["Ge", 0.1264, 0.1236, 0.1309], ["Ge", 0.3736, 0.3764, 0.1309], ["Ge", 0.1264, 0.6236, 0.1309], ["Ge", 0.3736, 0.8764, 0.1309], ["Ge", 0.6264, 0.1236, 0.1309], ["Ge", 0.8736, 0.3764, 0.1309], ["Ge", 0.6264, 0.6236, 0.1309], ["Ge", 0.8736, 0.8764, 0.1309], ["Ge", 0.0069, 0.9967, 0.0869], ["Ge", 0.2481, 0.2494, 0.0852], ["Ge", 0.0046, 0.5001, 0.0835], ["Ge", 0.2466, 0.7539, 0.0849], ["Ge", 0.5, 0.0017, 0.0858], ["Ge", 0.7484, 0.2487, 0.0872], ["Ge", 0.5003, 0.5034, 0.0884], ["Ge", 0.7489, 0.7477, 0.086], ["Ge", 0.3726, 0.1242, 0.0399], ["Ge", 0.378, 0.6265, 0.0442], ["Ge", 0.877, 0.1186, 0.046], ["Ge", 0.8711, 0.6243, 0.039], ["Si", 0.1345, 0.3752, 0.0392], ["Si", 0.1371, 0.8904, 0.0388], ["Si", 0.6267, 0.3837, 0.0469], ["Si", 0.6225, 0.8727, 0.0441], ["Si", 0.2837, 0.9845, 0.9923], ["Si", 0.2759, 0.4933, 0.0009], ["Si", 0.7583, 0.986, 0.0069], ["Si", 0.7681, 0.4667, 0.0023], ["Ge", 0.9834, 0.258, 0.0016], ["Ge", 0.9825, 0.784, 0.0021], ["Ge", 0.4907, 0.2781, 0.0035], ["Ge", 0.4837, 0.7658, 0.9981], ["O", 0.7005, 0.5317, 0.6798], ["O", 0.0401, 0.7303, 0.7289], ["Al", 0.4067, 0.7554, 0.7032], ["O", 0.2626, 0.6971, 0.7205], ["O", 0.9325, 0.2206, 0.8389], ["Al", 0.1989, 0.3426, 0.877], ["Al", 0.8943, 0.3866, 0.5799], ["Al", 0.2614, 0.1407, 0.9062], ["O", 0.1345, 0.696, 0.8122], ["O", 0.8959, 0.3875, 0.8971], ["O", 0.4482, 0.6764, 0.6493], ["Al", 0.7172, 0.6522, 0.8086], ["Al", 0.4523, 0.3603, 0.924], ["Al", 0.0625, 0.4066, 0.7327], ["Al", 0.0989, 0.4835, 0.5274], ["O", 0.5718, 0.2281, 0.5524], ["O", 0.8737, 0.9178, 0.7424], ["Ta", 0.5805, 0.699, 0.8935], ["O", 0.9049, 0.5822, 0.6328], ["O", 0.9706, 0.4781, 0.4912], ["Al", 0.9258, 0.3623, 0.8149], ["O", 0.3029, 0.7735, 0.4809], ["Ta", 0.1, 0.6034, 0.9242], ["O", 0.2084, 0.6699, 0.8889], ["O", 0.1696, 0.2934, 0.7376], ["O", 0.322, 0.2889, 0.9074], ["Ta", 0.532, 0.711, 0.603], ["Al", 0.0024, 0.6255, 0.8293], ["O", 0.5045, 0.9083, 0.6134], ["O", 0.8612, 0.3595, 0.0041], ["Al", 0.0595, 0.4985, 0.6365], ["O", 0.2463, 0.0529, 0.9506], ["O", 0.5134, 0.9816, 0.8192], ["O", 0.889, 0.1297, 0.6958], ["O", 0.0399, 0.0398, 0.5613], ["O", 0.1167, 0.6333, 0.4543], ["Ta", 0.7653, 0.2007, 0.6487], ["Ta", 0.0074, 0.8951, 0.5389], ["Al", 0.627, 0.4271, 0.8429], ["O", 0.4366, 0.0233, 0.6926], ["O", 0.4288, 0.1636, 0.785], ["Ta", 0.658, 0.6817, 0.6981], ["O", 0.663, 0.315, 0.6216], ["Al", 0.88, 0.7531, 0.7457], ["O", 0.3424, 0.2177, 0.4804], ["O", 0.5313, 0.433, 0.8867], ["Ta", 0.1449, 0.7639, 0.6774], ["O", 0.9504, 0.5522, 0.9553], ["Al", 0.5513, 0.9654, 0.6614], ["O", 0.6913, 0.0593, 0.9712], ["Ta", 0.757, 0.1833, 0.8372], ["O", 0.4358, 0.364, 0.6178], ["Al", 0.9009, 0.119, 0.5555], ["O", 0.9445, 0.3398, 0.7602], ["Al", 0.4815, 0.9075, 0.5595], ["O", 0.2355, 0.1212, 0.6504], ["O", 0.1028, 0.1448, 0.4646], ["O", 0.1244, 0.2044, 0.8864], ["O", 0.5035, 0.634, 0.7268], ["O", 0.2362, 0.5715, 0.532], ["O", 0.2919, 0.8543, 0.6706], ["O", 0.6673, 0.7715, 0.8406], ["Al", 0.3279, 0.4589, 0.5081], ["O", 0.8331, 0.9961, 0.5298], ["O", 0.7758, 0.3292, 0.4642], ["O", 0.7693, 0.4345, 0.5506], ["O", 0.7838, 0.1646, 0.7732], ["O", 0.3089, 0.2056, 0.5767], ["O", 0.0343, 0.7898, 0.6315], ["O", 0.7186, 0.4865, 0.9557], ["Ta", 0.8347, 0.533, 0.9131], ["Al", 0.8521, 0.242, 0.7332], ["O", 0.6152, 0.8295, 0.5509], ["Ta", 0.4157, 0.1931, 0.5333], ["O", 0.4375, 0.0265, 0.5302], ["O", 0.1894, 0.3751, 0.5006], ["O", 0.443, 0.6622, 0.8681], ["Al", 0.9633, 0.2378, 0.8983], ["O", 0.5636, 0.8274, 0.6892], ["Al", 0.4909, 0.1382, 0.8375], ["O", 0.8504, 0.8859, 0.9846], ["O", 0.4315, 0.3828, 0.537], ["O", 0.3868, 0.4094, 0.7616], ["O", 0.0324, 0.4684, 0.5763], ["O", 0.1494, 0.5135, 0.7569], ["O", 0.6525, 0.0844, 0.6587], ["Ta", 0.3249, 0.2476, 0.7426], ["O", 0.1701, 0.3737, 0.6364], ["O", 0.406, 0.8486, 0.7516], ["O", 0.3763, 0.8773, 0.9825], ["O", 0.77, 0.3625, 0.8244], ["O", 0.9619, 0.6368, 0.8823], ["O", 0.5573, 0.5589, 0.5801], ["O", 0.8135, 0.1719, 0.8965], ["Al", 0.2705, 0.7285, 0.5317], ["O", 0.3971, 0.7682, 0.562], ["O", 0.8391, 0.1318, 0.604], ["O", 0.7142, 0.7119, 0.7548], ["O", 0.0196, 0.4745, 0.8252], ["Al", 0.2542, 0.007, 0.6869], ["O", 0.874, 0.8, 0.5669], ["O", 0.8851, 0.3486, 0.6307], ["O", 0.374, 0.0811, 0.8725], ["O", 0.777, 0.9303, 0.9013], ["Ta", 0.87, 0.7584, 0.6308], ["O", 0.7745, 0.3226, 0.6965], ["Ta", 0.4567, 0.0011, 0.7534], ["O", 0.9926, 0.4588, 0.6887], ["O", 0.1996, 0.5889, 0.9739], ["O", 0.5994, 0.5323, 0.7997], ["Al", 0.7624, 0.0078, 0.766], ["O", 0.0036, 0.777, 0.9462], ["O", 0.6214, 0.0013, 0.7447], ["Al", 0.1604, 0.6695, 0.7595], ["Al", 0.8441, 0.3792, 0.5066], ["Al", 0.7551, 0.8582, 0.5319], ["Al", 0.718, 0.069, 0.919], ["O", 0.6872, 0.7262, 0.6295], ["Al", 0.4154, 0.9293, 0.8605], ["Al", 0.2599, 0.4634, 0.7917], ["O", 0.1389, 0.7999, 0.5474], ["O", 0.7125, 0.5635, 0.8641], ["Ta", 0.5624, 0.3847, 0.5819], ["O", 0.1559, 0.6154, 0.6517], ["O", 0.9185, 0.2696, 0.5393], ["Al", 0.9402, 0.9794, 0.6938], ["O", 0.6087, 0.622, 0.4549], ["O", 0.9909, 0.2057, 0.9517], ["O", 0.8818, 0.6753, 0.7976], ["O", 0.7777, 0.7895, 0.4841], ["O", 0.6248, 0.0849, 0.8747], ["O", 0.2469, 0.3561, 0.8274], ["O", 0.0956, 0.9464, 0.6918], ["Al", 0.6607, 0.926, 0.8549], ["O", 0.3936, 0.4807, 0.4614], ["O", 0.538, 0.871, 0.8909], ["O", 0.2813, 0.0763, 0.7377], ["O", 0.7609, 0.0041, 0.8208], ["O", 0.534, 0.254, 0.9524], ["O", 0.3041, 0.8505, 0.8412], ["O", 0.6071, 0.1368, 0.4482], ["O", 0.0187, 0.9183, 0.4811], ["O", 0.8569, 0.9136, 0.6533], ["O", 0.5934, 0.2598, 0.8334], ["Ta", 0.2932, 0.2692, 0.6345], ["Al", 0.8384, 0.4578, 0.6689], ["Al", 0.4683, 0.548, 0.7704], ["O", 0.3386, 0.5996, 0.7998], ["Al", 0.2895, 0.7001, 0.8427], ["O", 0.3766, 0.2724, 0.6895], ["O", 0.7564, 0.7022, 0.9243], ["O", 0.8314, 0.7226, 0.6927], ["Al", 0.8506, 0.8217, 0.9306], ["O", 0.1315, 0.4503, 0.9074], ["O", 0.5251, 0.6983, 0.9505], ["O", 0.383, 0.4136, 0.9771]]}, "definitions": "The barrier for holes is the channel's valence edge less the insulator's, and that for electrons is the insulator's conduction edge less the channel's. By our own rule, the glass's valence edge passes over one filled level for every 20 anions, which in oxides usually puts it 0.2 to 0.7 eV under the highest, and with nitrogen can put it further. Its conduction edge passes over up to as many empty levels that are spread over fewer than ten atoms.", "run_times": ["r²SCAN and HSE06 on the channel's crystal in our DFT code (8 atoms): 227 s on 16 vCPUs (AMD EPYC).", "melt, quench and vibrations of the glass with PET-MAD, 6 runs (112 atoms): 2,034 to 2,178 s each on 4 vCPUs (AMD EPYC).", "r²SCAN relaxation of the glass in our DFT code, 6 runs (112 atoms): 104 to 454 s each on 16 vCPUs (AMD EPYC, Intel Xeon).", "levels of the glass in our DFT code, once with HSE06 and twice with dielectric-dependent PBE0, 6 runs (112 atoms): 170 to 621 s each on 16 vCPUs (AMD EPYC, Intel Xeon).", "melt and quench of the insulator on the channel with PET-MAD, 10 runs (244 atoms): 523 to 1,383 s each on 16 vCPUs (Intel Xeon).", "r²SCAN relaxation of the stack in our DFT code, 10 runs (244 atoms): 176 to 555 s each on 16 vCPUs (AMD EPYC, Intel Xeon)."]}